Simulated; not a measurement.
{"series": "Permittivity and gap: rutile TiO₂ with 2 M for Ti and 1 Mo for Ti in 16 formula units, in the lowest arrangement found, stress-free", "what_changes": "M", "about": "These values are gathered from the members' own records, and the series may have further members that aren't given here. A pair of members is compared in the methods that have both. The methods disagree on it if two put it in opposite orders, each by more than any stated margin, and it's otherwise too close to tell if one is within that margin. Signs are counted likewise. A percentage is null where the mean size is within the margin. Agreement between methods doesn't show that they're right.", "quantities": [{"quantity": "1000 over the mean static permittivity", "methods_and_checks": ["DFT in VASP at 0 K, in small ordered cells, from structures that the learned potential PET-MAD proposed. Each functional has its own relaxations. A ferroelectric cell's permittivity is that of one frozen domain. So a dopant or strain that makes it more polar can lower it here, and yet raise it at room temperature, by bringing the Curie point nearer. No such permittivity has a check against measurements. Of the checks against measurements that bear on such cells, r²SCAN+rVV10 passed 1 and missed 3, as the members' records say. It missed the check of changes with doping and alloying. A doped cell is one arrangement in one shape of cell, either of which can decide the sign of a change. Undoped rutile TiO₂ is much too soft here. Its permittivity in r²SCAN+rVV10 is about 270 along a and 440 along c, against a measured 90 and 167 at room temperature, and 115 and 251 at 4 K (Samara and Peercy). So it probably turns polar too readily with strain or dopants. In PBEsol even the stress-free crystal distorts, by its vibration at (½, ½, ¼), which the real one doesn't."], "agreement": {"margin": 0.3, "all methods": {"on_each_pair's_order": {"agree": 9, "disagree": 0, "too_close_to_tell": 1}}}}, {"quantity": "the permittivity between fields of ±1 MV/cm along the most polarisable axis", "methods_and_checks": ["DFT in VASP at 0 K, in small ordered cells, from structures that the learned potential PET-MAD proposed. Each functional has its own relaxations. Of the checks against measurements that bear on such cells, r²SCAN+rVV10 passed none and missed 1, as the members' records say. A doped cell is one arrangement in one shape of cell, either of which can decide the sign of a change."], "agreement": {"margin": 7.6, "all methods": {"on_each_pair's_order": {"agree": 8, "disagree": 1, "too_close_to_tell": 1}}}}, {"quantity": "the gap, in eV", "methods_and_checks": ["DFT in VASP at 0 K, in small ordered cells, from structures that the learned potential PET-MAD proposed. Each functional has its own relaxations, but for the hybrids and any G₀W₀, which are on the r²SCAN+rVV10 structures. Of the checks against measurements that bear on such cells, HSE06 passed 1 and missed none, as the members' records say. A doped cell is one arrangement in one shape of cell, either of which can decide the sign of a change."], "agreement": {"margin": 0.02, "all methods": {"on_each_pair's_order": {"agree": 4, "disagree": 3, "too_close_to_tell": 3}}}}]}